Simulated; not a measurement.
{"formula": "Cs2YAcS4", "space_group": "P2/m", "property": "electric field gradients and quadrupole couplings", "method": {"name": "r²SCAN+rVV10", "program": "dft", "known_error": "In our tests on 74 crystals, 83 quadrupole couplings of various elements lay typically 10% from the measured ones, and within 25% four times in five, though small ones can be far off."}, "notes": ["The gradients are for atoms at rest. Vzz is the tensor's principal value of largest size. A coupling is the size of eQVzz/h, for the isotope's tabulated quadrupole moment Q (Stone, IAEA, INDC(NDS)-0833, 2021). A site's number counts its element's sites in the structure's order.", "We haven't compared a gradient at Ac with measurement, so the known error doesn't cover it.", "The values leave out spin–orbit coupling.", "The remaining notes are on the crystal's structure and ground state.", "The gap in r²SCAN+rVV10 is typically 20 to 30% too narrow, by our tests."], "structure": {"cell": {"a": 7.393, "b": 4.256, "c": 8.409, "beta": 106.87}, "sites": [["Cs", "1a", 0, 0, 0], ["Cs", "1e", 0.5, 0.5, 0], ["Y", "1f", 0, 0.5, 0.5], ["Ac", "1g", 0.5, 0, 0.5], ["S", "2m", 0.2118, 0, 0.685], ["S", "2n", 0.2502, 0.5, 0.3085]], "relaxed_in": "r²SCAN+rVV10", "starting_structure": "a calculated one from the Alexandria database"}, "values": {"sites": {"Cs1": {"Vzz_1e21_V_per_m2": -16.5, "asymmetry": 0.17, "isotope": "133Cs", "quadrupole_coupling_size_MHz": 1.36, "highest_NQR_line_MHz": 0.291}, "Cs2": {"Vzz_1e21_V_per_m2": -12.3, "asymmetry": 0.18, "isotope": "133Cs", "quadrupole_coupling_size_MHz": 1.02, "highest_NQR_line_MHz": 0.218}, "Y": {"Vzz_1e21_V_per_m2": 3.1, "asymmetry": 0.17}, "Ac": {"Vzz_1e21_V_per_m2": 19.0, "asymmetry": 0.63}, "S1": {"Vzz_1e21_V_per_m2": -2.33, "asymmetry": 0.64, "Vzz_axis": "towards a neighbouring Ac", "isotope": "33S", "quadrupole_coupling_size_MHz": 3.91, "highest_NQR_line_MHz": 2.09}, "S2": {"Vzz_1e21_V_per_m2": 2.08, "asymmetry": 0.63, "Vzz_axis": "towards a neighbouring Y", "isotope": "33S", "quadrupole_coupling_size_MHz": 3.49, "highest_NQR_line_MHz": 1.86}}}, "ground_state": {"method": "r²SCAN+rVV10", "program": "dft", "energy_above_hull_meV_per_atom": 27, "magnetic_order": "none"}, "notes_on_the_results": {"notes": ["By Löwdin's projections, S1's p orbital along the axis of Vzz holds 1.61 electrons, and the two across it 1.59 each on average; S2's p orbital along the axis of Vzz holds 1.56 electrons, and the two across it 1.58 each on average. These counts move charge from anions to cations, so they compare only between sites with like neighbours, and to about 0.03 electron. In our tests an imbalance of under 0.2 electron followed the gradient poorly."]}, "run_times": {"this_property": ["r²SCAN+rVV10 single point with electric field gradients (8 atoms, 160 k-points): 30 s on 4 vCPUs (Intel Xeon).", "r²SCAN+rVV10 single point (8 atoms, 160 k-points): 43 s on 4 vCPUs (Intel Xeon).", "Together these used 4.9 vCPU-minutes."]}}